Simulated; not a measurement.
{"formula": "BaGa(BO3)F2", "space_group": "P6_3/m", "property": "shifts of the vibrations at Γ with pressure", "method": {"name": "harmonic modes at Γ, from force constants by perturbation theory in r²SCAN, in cells with 2% less and more volume, with the shape and atoms relaxed", "program": "The DFT code, with our own scripts for the modes and their slopes", "known_error": "In our tests on 14 insulators without moments, half of 62 measured slopes, all under 10 cm⁻¹ per GPa, were met within 0.4, and nine in ten within 1.1."}, "notes": ["A Grüneisen parameter is −d ln ν/d ln V, and a slope is that times the frequency over the bulk modulus, both at zero pressure and 0 K.", "In our tests, two codes' Grüneisen parameters differed by up to 0.15 for lines above 170 cm⁻¹, and mostly by up to 0.4 for those from 90 to 150, and none under 90 was compared. For a line near 90 cm⁻¹ that pressure softens fast, they were −5.9 and −4.4.", "Polar modes are taken at their transverse frequencies.", "The remaining notes are on the crystal's structure and ground state.", "The gap in r²SCAN is typically 20 to 30% too narrow, by our tests."], "values": {"highest_mode_slope_cm-1_per_GPa": 5.5, "highest_mode_gruneisen_parameter": 0.31, "least_gruneisen_parameter_of_modes_from_50_cm-1": -0.24, "modes": [{"frequency_cm-1": 76, "symmetry": "E2u", "allowed_in": "neither Raman nor infrared", "gruneisen_parameter": 2.5, "slope_cm-1_per_GPa": 2.6, "kinetic_energy_and_motion": "Ba 93%"}, {"frequency_cm-1": 101, "symmetry": "E2g", "allowed_in": "Raman", "gruneisen_parameter": 2.0, "slope_cm-1_per_GPa": 2.9, "kinetic_energy_and_motion": "Ga 52%, O 34%"}, {"frequency_cm-1": 111, "symmetry": "E1u", "allowed_in": "infrared", "gruneisen_parameter": 3.2, "slope_cm-1_per_GPa": 4.8, "kinetic_energy_and_motion": "Ba 55%, Ga 20%"}, {"frequency_cm-1": 119, "symmetry": "Au", "allowed_in": "infrared", "gruneisen_parameter": 4.4, "slope_cm-1_per_GPa": 7.2, "kinetic_energy_and_motion": "Ba 54%, O 17%"}, {"frequency_cm-1": 119, "symmetry": "Bg", "allowed_in": "neither Raman nor infrared", "gruneisen_parameter": 3.1, "slope_cm-1_per_GPa": 5.0, "kinetic_energy_and_motion": "Ga 53%, F 21%, O 20%"}, {"frequency_cm-1": 125, "symmetry": "Bu", "allowed_in": "neither Raman nor infrared", "gruneisen_parameter": 2.5, "slope_cm-1_per_GPa": 4.4, "kinetic_energy_and_motion": "Ba 97%"}, {"frequency_cm-1": 130, "symmetry": "E2u", "allowed_in": "neither Raman nor infrared", "gruneisen_parameter": 3.8, "slope_cm-1_per_GPa": 6.8, "kinetic_energy_and_motion": "F 68%, O 25%"}, {"frequency_cm-1": 165, "symmetry": "E1g", "allowed_in": "Raman", "gruneisen_parameter": 2.8, "slope_cm-1_per_GPa": 6.4, "kinetic_energy_and_motion": "F 59%, O 41%"}, {"frequency_cm-1": 204, "symmetry": "E1u", "allowed_in": "infrared", "gruneisen_parameter": 0.88, "slope_cm-1_per_GPa": 2.5, "kinetic_energy_and_motion": "F 78%"}, {"frequency_cm-1": 247, "symmetry": "E2g", "allowed_in": "Raman", "gruneisen_parameter": 1.16, "slope_cm-1_per_GPa": 4.0, "kinetic_energy_and_motion": "F 92%"}, {"frequency_cm-1": 267, "symmetry": "Au", "allowed_in": "infrared", "gruneisen_parameter": 0.48, "slope_cm-1_per_GPa": 1.8, "kinetic_energy_and_motion": "Ga 51%, O 38%"}, {"frequency_cm-1": 296, "symmetry": "E2u", "allowed_in": "neither Raman nor infrared", "gruneisen_parameter": 0.9, "slope_cm-1_per_GPa": 3.7, "kinetic_energy_and_motion": "O 74%, F 26%; turns BO₃ groups"}, {"frequency_cm-1": 313, "symmetry": "Bg", "allowed_in": "neither Raman nor infrared", "gruneisen_parameter": 0.33, "slope_cm-1_per_GPa": 1.4, "kinetic_energy_and_motion": "O 50%, B 23%, Ga 22%; shifts BO₃ groups"}, {"frequency_cm-1": 321, "symmetry": "E1g", "allowed_in": "Raman", "gruneisen_parameter": 1.05, "slope_cm-1_per_GPa": 4.7, "kinetic_energy_and_motion": "O 59%, F 41%; turns BO₃ groups"}, {"frequency_cm-1": 348, "symmetry": "Ag", "allowed_in": "Raman", "gruneisen_parameter": 0.7, "slope_cm-1_per_GPa": 3.4, "kinetic_energy_and_motion": "F 81%, O 19%; stretches Ga–F"}, {"frequency_cm-1": 377, "symmetry": "Bu", "allowed_in": "neither Raman nor infrared", "gruneisen_parameter": 0.75, "slope_cm-1_per_GPa": 3.9, "kinetic_energy_and_motion": "F 65%, O 32%; stretches Ga–F"}, {"frequency_cm-1": 383, "symmetry": "E1u", "allowed_in": "infrared", "gruneisen_parameter": 0.4, "slope_cm-1_per_GPa": 2.1, "kinetic_energy_and_motion": "O 48%, Ga 42%"}, {"frequency_cm-1": 385, "symmetry": "E2g", "allowed_in": "Raman", "gruneisen_parameter": 0.42, "slope_cm-1_per_GPa": 2.2, "kinetic_energy_and_motion": "O 47%, Ga 42%"}, {"frequency_cm-1": 396, "symmetry": "Au", "allowed_in": "infrared", "gruneisen_parameter": 0.9, "slope_cm-1_per_GPa": 4.9, "kinetic_energy_and_motion": "F 75%; stretches Ga–F"}, {"frequency_cm-1": 419, "symmetry": "Bg", "allowed_in": "neither Raman nor infrared", "gruneisen_parameter": 0.61, "slope_cm-1_per_GPa": 3.5, "kinetic_energy_and_motion": "F 74%, Ga 24%; stretches Ga–F"}, {"frequency_cm-1": 480, "symmetry": "Ag", "allowed_in": "Raman", "gruneisen_parameter": 0.75, "slope_cm-1_per_GPa": 5.0, "kinetic_energy_and_motion": "O 82%, F 18%; turns BO₃ groups"}, {"frequency_cm-1": 486, "symmetry": "Bu", "allowed_in": "neither Raman nor infrared", "gruneisen_parameter": 0.77, "slope_cm-1_per_GPa": 5.2, "kinetic_energy_and_motion": "O 68%, F 32%; turns BO₃ groups"}, {"frequency_cm-1": 687, "symmetry": "Au", "allowed_in": "infrared", "gruneisen_parameter": -0.24, "slope_cm-1_per_GPa": -2.3, "kinetic_energy_and_motion": "B 77%, O 22%; bends BO₃ groups"}, {"frequency_cm-1": 713, "symmetry": "E1u", "allowed_in": "infrared", "gruneisen_parameter": 0.31, "slope_cm-1_per_GPa": 3.1, "kinetic_energy_and_motion": "O 88%; bends BO₃ groups"}, {"frequency_cm-1": 714, "symmetry": "E2g", "allowed_in": "Raman", "gruneisen_parameter": 0.32, "slope_cm-1_per_GPa": 3.1, "kinetic_energy_and_motion": "O 88%; bends BO₃ groups"}, {"frequency_cm-1": 716, "symmetry": "Bg", "allowed_in": "neither Raman nor infrared", "gruneisen_parameter": -0.06, "slope_cm-1_per_GPa": -0.6, "kinetic_energy_and_motion": "B 70%, O 27%; bends BO₃ groups"}, {"frequency_cm-1": 966, "symmetry": "Ag", "allowed_in": "Raman", "gruneisen_parameter": 0.17, "slope_cm-1_per_GPa": 2.3, "kinetic_energy_and_motion": "O 100%; stretches B–O symmetrically"}, {"frequency_cm-1": 967, "symmetry": "Bu", "allowed_in": "neither Raman nor infrared", "gruneisen_parameter": 0.17, "slope_cm-1_per_GPa": 2.3, "kinetic_energy_and_motion": "O 100%; stretches B–O symmetrically"}, {"frequency_cm-1": 1280, "symmetry": "E1u", "allowed_in": "infrared", "gruneisen_parameter": 0.3, "slope_cm-1_per_GPa": 5.3, "kinetic_energy_and_motion": "B 74%, O 26%; stretches B–O antisymmetrically"}, {"frequency_cm-1": 1282, "symmetry": "E2g", "allowed_in": "Raman", "gruneisen_parameter": 0.31, "slope_cm-1_per_GPa": 5.5, "kinetic_energy_and_motion": "B 74%, O 26%; stretches B–O antisymmetrically"}], "bulk_modulus_GPa": 72, "percent_change_of_axes_for_1_percent_of_volume": {"a": 0.19, "c": 0.62}}, "structure": {"cell": {"a": 4.894, "c": 9.579}, "sites": [["Ba", "2b", 0, 0, 0], ["Ga", "2c", "1/3", "2/3", 0.25], ["B", "2d", "2/3", "1/3", 0.25], ["O", "6h", 0.3753, 0.0652, 0.25], ["F", "4f", "1/3", "2/3", 0.0457]], "relaxed_in": "r²SCAN", "starting_structure": "a measured one from the Crystallography Open Database"}, "ground_state": {"method": "r²SCAN", "program": "dft", "energy_above_hull_meV_per_atom": 0, "magnetic_order": "none"}, "notes_on_the_results": {"notes": ["A separate calculation of its harmonic spectrum, by frozen waves, found no imaginary mode at its own wavevectors."]}, "run_times": {"this_property": ["r²SCAN relaxation in a fixed cell, 5 runs (16 atoms, 256 k-points): from 7 s (1 step) to 24 s (5 steps) on 16 vCPUs, summing to 62 s.", "r²SCAN DFPT Γ-point phonons with their ground state, 3 runs (16 atoms, 75 k-points): 19 to 21 s each on 16 vCPUs (AMD EPYC), summing to 60 s.", "Together these used 33 vCPU-minutes."]}}